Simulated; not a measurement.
{"formula": "NiMnSe4", "space_group": "P2/m", "property": "plasma frequency and Fermi velocity", "method": {"name": "r²SCAN+rVV10", "program": "The DFT code and BoltzTraP2 26.3.1", "known_error": "In our tests on 28 metals, its plasma frequencies missed the measured ones by 13% in the median and were mostly too high, most of all in the magnets Fe and FeSn, at 1.7 and 2.6 times the measured."}, "notes": ["BoltzTraP2 interpolated the bands from 473 irreducible k-points. The sums over the Fermi surface are at 300 K, without spin–orbit coupling. The plasma frequency is Drude's, unscreened. All electrons are taken to have one mean free path λ, which isn't calculated. Correlations that make electrons heavier are left out.", "These are the figures of the magnetic order that is given, and can change much with that order.", "The remaining notes are on the crystal's structure and ground state.", "Without a U, r²SCAN+rVV10 can turn an insulating sulfide or selenide with moments into a metal, as r²SCAN did GaV₄S₈ in our tests, though most such metals had no gap in HSE06 either.", "r²SCAN+rVV10 can give a metal moments that are too large, or that the real one lacks, and can choose the wrong order."], "caution": "The crystal's structure or ground state is in some doubt; see the notes after the results.", "structure": {"cell": {"a": 5.348, "b": 3.559, "c": 6.16, "beta": 90.33}, "sites": [["Ni", "1a", 0, 0, 0], ["Mn", "1f", 0, 0.5, 0.5], ["Se", "2m", 0.2529, 0, 0.328], ["Se", "2n", 0.2374, 0.5, 0.8439]], "relaxed_in": "r²SCAN+rVV10", "starting_structure": "a calculated one from the Alexandria database"}, "values": {"plasma_frequency_eV": 3.09, "rms_fermi_velocity_1e5_m_per_s": 4.94, "resistivity_times_mean_free_path_1e-16_ohm_m2": 27.0, "lowest_plasma_frequency_eV": 3.04, "highest_plasma_frequency_eV": 3.15, "resistivity_times_mean_free_path_along_best_axis_1e-16_ohm_m2": 26.3, "resistivity_times_mean_free_path_along_worst_axis_1e-16_ohm_m2": 28.1, "spin_polarisation_of_current_percent": 62}, "ground_state": {"method": "r²SCAN+rVV10", "program": "dft", "energy_above_hull_meV_per_atom": 35, "magnetic_order": "ferromagnetic", "kind_of_order_is_decided_in_this_method": false}, "notes_on_the_results": {"notes": ["The plasma frequency is 3.15 eV at 3° from [10−1], 3.07 at 5° from [101] and 3.04 along b, with a root mean square of 3.09.", "The resistivity times λ is 26.3 × 10⁻¹⁶ Ω m² at 14° from [10−1], 26.7 at 6° from [101] and 28.1 along b, with a harmonic mean of 27.0.", "The mean plasma frequency is 2.78 eV for the majority spin and 1.35 eV for the minority spin, which add in squares. In these sums the two spins have 0.25 and 0.05 states per eV and atom, with root-mean-square velocities of 4.85 and 5.33 × 10⁵ m/s. With one relaxation time, the current's spin polarisation is 62%, in favour of the majority spin.", "The remaining notes are on the crystal's structure and ground state.", "The magnetic order is undecided, since the lowest states are too close to rank with confidence."]}, "run_times": {"this_property": ["r²SCAN+rVV10 single point with band energies, 3 runs (6 atoms, 720 k-points, spin-polarised): from 18 s (bands at 186 k-points) to 24 s (bands at 473 k-points) on 16 vCPUs (AMD EPYC), summing to 63 s.", "BoltzTraP2, band interpolation and Boltzmann transport, 2 runs (6 atoms, 11 bands): 7 s (473 irreducible k-points) and 8 s (186 irreducible k-points) on 4 vCPUs (AMD EPYC).", "Together these used 18 vCPU-minutes."]}}